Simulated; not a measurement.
{"formula": "Ra2Cu2AmNbO8", "space_group": "P4/mmm", "property": "relaxed structure and formation energy", "method": {"name": "r²SCAN+U (U = 3 eV on Cu)", "program": "dft", "known_error": "On oxides, oxysalts and halides of mono- and divalent Cu in our tests, each left out of the fit of its elements' energies, it missed measured formation enthalpies by 0.02 eV per atom on average."}, "notes": ["DFT took every step of the relaxation. No distortion of lower symmetry was looked for, except any that an order of spins or orbitals brings, so the crystal may be unstable against one.", "The values with spin–orbit coupling rest on a further run, with no atom moved and the spins started along c. All the others leave it out. With Pa to Cm we haven't tested the coupling's effect on the formation energy against measurement, and it can differ much between functionals and between programs.", "The hull is built from a list of measured and predicted phases of these elements, in the same method. Most of those were relaxed by a learned potential and then loosely by DFT, which in a few left the potential's cell as it was.", "The energies of the metals with a U, and of O₂, F₂ and Cl₂, each have a shift that is fitted to measured formation enthalpies.", "The density takes Am's mass number as 243.", "A label such as O1 counts that element's sites, in the structure's order.", "Our list of phases has no other structure of this formula, so none was compared.", "Nearly all the compounds of Am and Ra from which the hull is built are copies of like elements' compounds, so a missing competing phase is likelier than usual.", "A partly filled 5f shell has several states in r²SCAN, and a calculation can end in one that is up to 0.1 eV per atom above the lowest, with another gap and another ranking of the magnetic orders. In our tests against measurement, r²SCAN bound trivalent americium too weakly, by about 0.8 eV for each Am atom, and tetravalent by 0.4. So it can make americium divalent where it really isn't.", "The moments on americium are the spins alone, without the orbital moment. In trivalent americium, the usual kind, the orbital moment cancels the spin, so americium may really have no moment.", "Radium and americium have no stable isotopes, so this crystal is radioactive.", "r²SCAN+U can choose the wrong magnetic order, or give one to a crystal that really has none."], "caution": "Some of these results are doubtful; see the notes after them.", "structure": {"cell": {"a": 3.984, "c": 12.239}, "sites": [["Ra", "2g", 0, 0, 0.3042], ["Cu", "2h", 0.5, 0.5, 0.1323], ["Am", "1a", 0, 0, 0], ["Nb", "1d", 0.5, 0.5, 0.5], ["O", "2e", 0, 0.5, 0.5], ["O", "2h", 0.5, 0.5, 0.3396], ["O", "4i", 0, 0.5, 0.1189]], "relaxed_in": "r²SCAN+U (U = 3 eV on Cu)", "before_relaxation": {"source": "a guess, made by putting other elements into another crystal's structure, with its cell estimated from like compounds, by learned potentials and a fit to DFT's volumes", "space_group": "P4/mmm", "cell": {"a": 3.997, "c": 12.328}, "sites": [["Ra", "2g", 0, 0, 0.3041], ["Cu", "2h", 0.5, 0.5, 0.1391], ["Am", "1a", 0, 0, 0], ["Nb", "1d", 0.5, 0.5, 0.5], ["O", "2e", 0, 0.5, 0.5], ["O", "2h", 0.5, 0.5, 0.3361], ["O", "4i", 0, 0.5, 0.1246]]}}, "values": {"formation_energy_eV_per_atom": -2.537, "energy_above_hull_meV_per_atom": 23, "band_gap_eV": 0.0, "states_at_fermi_level_per_eV_per_atom": 0.11, "unenhanced_sommerfeld_coefficient_mJ_per_K2_per_mol_of_atoms": 0.27, "density_g_per_cm3": 8.92, "volume_Å3_per_atom": 13.88, "magnetic_order": "antiferromagnetic", "kind_of_order_is_decided_in_this_method": true, "net_moment_μB_per_formula_unit": 0.0, "formation_energy_with_spin_orbit_eV_per_atom": -2.55, "band_gap_with_spin_orbit_eV": 0.0, "states_at_fermi_level_with_spin_orbit_per_eV_per_atom": 0.2, "dimensions_of_bonding": 3, "is_polar": false, "nearest_neighbours_Å": {"Nb–O": 1.96, "Cu–O": 2.0, "Am–O": 2.47, "Ra–O": 2.85}, "neighbours": {"Ra": "12 O (4 at 2.85, 4 at 3.02 and 4 at 3.12 Å) [RaO₁₂ cuboctahedron]", "Cu": "5 O (4 at 2.00 and 1 at 2.54 Å) [CuO₅ square pyramid]", "Am": "8 O at 2.47 Å [AmO₈ cube]", "Nb": "6 O (2 at 1.96 and 4 at 1.99 Å) [NbO₆ octahedron]", "O1": "2 Nb at 1.99 Å (180° apart) and 4 Ra at 3.12 Å", "O2": "1 Nb at 1.96 Å, 1 Cu at 2.54 Å (Nb–O–Cu 180°) and 4 Ra at 2.85 Å", "O3": "2 Cu at 2.00 Å (171° apart), 2 Am at 2.47 Å and 2 Ra at 3.02 Å"}, "shortest_distances_of_other_pairs_Å": {"Cu–Cu": 3.24, "Cu–Am": 3.25, "Ra–Cu": 3.52, "Ra–Nb": 3.7, "Ra–Am": 3.72, "Ra–Ra": 3.98, "Am–Am": 3.98, "Nb–Nb": 3.98}, "lowest_mixture_of_other_formulas": [{"formula": "Ra5Nb4O15", "space_group": "P-3m1", "share_of_atoms": 0.429, "formation_energy_eV_per_atom": -3.215, "structure_is_by_analogy": true}, {"formula": "RaAmO3", "space_group": "R-3c", "share_of_atoms": 0.268, "formation_energy_eV_per_atom": -3.113, "structure_is_by_analogy": true}, {"formula": "CuO", "space_group": "C2/c", "share_of_atoms": 0.143, "formation_energy_eV_per_atom": -0.813, "structure_is_from": "the Materials Project"}, {"formula": "Cu2O", "space_group": "Pn-3m", "share_of_atoms": 0.107, "formation_energy_eV_per_atom": -0.575, "structure_is_from": "the Materials Project"}, {"formula": "AmO2", "space_group": "Fm-3m", "share_of_atoms": 0.054, "formation_energy_eV_per_atom": -3.191}], "energy_above_that_mixture_meV_per_atom": 23}, "notes_on_the_results": {"notes": ["The states at the Fermi level are averaged over about 0.1 eV. Its bands overlap so little that this average may be what gives it most of them, so they and the Sommerfeld coefficient are only rough.", "Through its 12 O, Ra shares faces with 5 Ra, 4 Cu, 1 Am and 4 Nb, and corners with 8 Ra and 4 Am. Through its 5 O, Cu shares faces with 4 Ra, edges with 4 Am, and corners with 4 Cu (Cu–O–Cu 171°) and 1 Nb. Through its 8 O, Am shares faces with 2 Ra, edges with 8 Cu and 4 Am, and corners with 8 Ra. Through its 6 O, Nb shares faces with 8 Ra, and corners with 2 Cu and 4 Nb (Nb–O–Nb 180°).", "The formation energy is relative to bcc Ra, Cu's fitted energy, distorted double hcp Am (antiferromagnetic in r²SCAN, unlike the real metal), bcc Nb and O₂'s fitted energy.", "The relaxed crystal is itself among the listed phases, one built by analogy with a form of Ba₂NdCu₂NbO₈.", "Occupations of the d shells' natural orbitals, out of 1 for each spin, with U = 3 eV on Cu: Cu, majority 1.00 × 3, 0.98, 0.97 and minority 1.00 × 3, 0.97, 0.49.", "The electrons with a U may settle in several states, and this is the lowest that a search found in this cell.", "Any gap is under 0.05 eV, as the valence and conduction bands touch or nearly do. They are at most 0.02 eV apart. r²SCAN puts the filled 5f levels of americium too high and the empty ones too low, which can close a gap.", "With spin–orbit coupling it has no gap, as the valence and conduction bands overlap by at least 0.12 eV.", "The crystal comes out as a metal with its U, which suits insulators: a U favours moments, and an order of charges or orbitals that would open a gap can be missed."]}, "run_times": {"relaxation_and_ground_state": ["r²SCAN+U single point, 13 runs (spin-polarised): from 52 s (14 atoms, 100 k-points, light settings) to 2.7 min (28 atoms, 18 k-points, light settings) on 4 vCPUs (Intel Xeon), summing to 17 min.", "r²SCAN+U single point, 8 runs (spin-polarised): from 47 s (28 atoms, 75 k-points, light settings) to 1.8 min (28 atoms, 252 k-points) on 16 vCPUs (Intel Xeon), summing to 8.7 min.", "r²SCAN+U search for the lowest filling of the orbitals, 2 runs (spin-polarised, light settings): 73 s (28 atoms, 8 k-points) and 5.0 min (14 atoms, 16 k-points) on 4 vCPUs (Intel Xeon).", "r²SCAN+U relaxation, 2 runs (spin-polarised, 8 steps): 3.3 min (14 atoms, 196 k-points) and 8.9 min (28 atoms, 100 k-points) on 16 vCPUs (Intel Xeon).", "r²SCAN+U single point with band energies, 3 runs (28 atoms, 252 k-points, spin-polarised): from 98 s (bands at 7 k-points) to 2.2 min (bands at 134 k-points) on 16 vCPUs (Intel Xeon), summing to 5.6 min.", "r²SCAN+U single point with density of states (28 atoms, 75 k-points, 600-point k-mesh for the density of states, spin-polarised): 95 s on 16 vCPUs (Intel Xeon).", "r²SCAN+U+SOC single point with density of states (28 atoms, 75 k-points, 600-point k-mesh for the density of states): 35 min on 16 vCPUs (Intel Xeon).", "r²SCAN+U+SOC single point with band energies (28 atoms, 75 k-points, bands at 13 k-points): 18 min on 16 vCPUs (Intel Xeon).", "Together these used 23 vCPU-hours."]}}